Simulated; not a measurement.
{"series": "A molecule breaks one of a surface atom's bonds (the etchant: HF; the proton's relay: iPrOH; the surface: β-Si₃N₄(0001) with 6.0 NH₂ and 6.0 NH per nm²; the site: 1; the atom's end groups at first: F; the kind of bond: one to the solid; the earlier steps' gas: HF)", "what_changes": "the number of earlier steps on that atom", "about": "These values are gathered from the members' own records, and the series may have further members that aren't given here. A pair of members is compared in the methods that have both. The methods disagree on it if two put it in opposite orders, each by more than any stated margin, and it's otherwise too close to tell if one is within that margin. Signs are counted likewise. A percentage is null where the mean size is within the margin. Agreement between methods doesn't show that they're right.", "quantities": [{"quantity": "the reaction energy, in eV", "methods_and_checks": [{"for": ["0, (*N)₂(*NH)SiF, bond to *NH (a back bond)"], "about": "Plane-wave PAW DFT on slabs in the DFT code, with no zero-point terms. A learned potential proposed the structures, r²SCAN+rVV10 converged them, and any other method is a single point on those. Where 17 saddles from the same search were set against experiments, mostly for small molecules on silicon and metals, r²SCAN+rVV10's energy from the gas was off by 0.38 eV on average (70% of their mean size), and too low in 16. Against seven measured activation energies of eliminations from silanes, halodisilanes and germanes in the gas, r²SCAN+rVV10 with zero-point terms was off by 0.18 eV on average (8%), and missed our mark on the changes between like reactions (0.28 eV off, or about 100% of their mean size). On those molecules ωB97M-V (7%) and CCSD(T) (5%) met our marks. The highest step of one atom's removal didn't predict the measured activation energies of eight whole etches of Si and SiO₂, and missed our mark. Three of those, all by halogens or their atoms, had a stage for which no path to a stable product was found, and the other five were off by 0.8 eV on average (about 80%). RPBE has no dispersion term, so can put a state that dispersion binds, as it does a large adsorbed molecule, far too high. The methods' agreement is therefore also counted without it. A value “on a cluster” is a hybrid's on the slab, corrected to the named method on a cluster that is cut from it, and so isn't independent of that hybrid's."}, {"for": ["2, (*N)SiF₃, bond to *N (a back bond)"], "about": "Plane-wave PAW DFT on slabs in the DFT code, with no zero-point terms. A learned potential proposed the structures, r²SCAN+rVV10 converged them, and any other method is a single point on those. Where 17 saddles from the same search were set against experiments, mostly for small molecules on silicon and metals, r²SCAN+rVV10's energy from the gas was off by 0.38 eV on average (70% of their mean size), and too low in 16. Against seven measured activation energies of eliminations from silanes, halodisilanes and germanes in the gas, r²SCAN+rVV10 with zero-point terms was off by 0.18 eV on average (8%), and missed our mark on the changes between like reactions (0.28 eV off, or about 100% of their mean size). On those molecules ωB97M-V (7%) and CCSD(T) (5%) met our marks. The highest step of one atom's removal didn't predict the measured activation energies of eight whole etches of Si and SiO₂, and missed our mark. Three of those, all by halogens or their atoms, had a stage for which no path to a stable product was found, and the other five were off by 0.8 eV on average (about 80%). RPBE has no dispersion term, so can put a state that dispersion binds, as it does a large adsorbed molecule, far too high. The methods' agreement is therefore also counted without it."}], "members": [{"member": "0, (*N)₂(*NH)SiF, bond to *NH (a back bond)", "note": "Its own record lists a doubt. The bond may stay as a dative one, so this is an addition across it.", "r²SCAN+rVV10": 0.07, "CCSD(T) on a cluster": 0.28, "HSE06-D3(BJ)": 0.22, "rev-vdW-DF2": 0.18, "RPBE": 0.68, "ωB97M-V": 0.22}, {"member": "2, (*N)SiF₃, bond to *N (a back bond)", "note": "Its own record lists a doubt. This value counts from a form of the surface 0.13 eV below the prepared one in r²SCAN+rVV10. ", "r²SCAN+rVV10": -0.58, "HSE06-D3(BJ)": -0.48, "rev-vdW-DF2": -0.6, "RPBE": -1.06, "ωB97M-V": -0.5}], "agreement": {"margin": 0.03, "all methods but CCSD(T) on a cluster and RPBE": {"on_each_member's_sign": {"agree": 2, "disagree": 0}, "on_each_pair's_order": {"agree": 1, "disagree": 0}}, "all methods": {"on_each_member's_sign": {"agree": 2, "disagree": 0}, "on_each_pair's_order": {"agree": 1, "disagree": 0}}, "HSE06-D3(BJ) against r²SCAN+rVV10": {"on_each_member's_sign": {"agree": 2, "disagree": 0}, "on_each_pair's_order": {"agree": 1, "disagree": 0}, "mean_difference": 0.125, "mean_absolute_difference_as_percent_of_the_mean_size": 38.5, "mean_absolute_difference_in_changes_between_members_as_percent_of_their_mean_size": 7.7}, "rev-vdW-DF2 against r²SCAN+rVV10": {"on_each_member's_sign": {"agree": 2, "disagree": 0}, "on_each_pair's_order": {"agree": 1, "disagree": 0}, "mean_difference": 0.045, "mean_absolute_difference_as_percent_of_the_mean_size": 20.0, "mean_absolute_difference_in_changes_between_members_as_percent_of_their_mean_size": 20.0}, "ωB97M-V against r²SCAN+rVV10": {"on_each_member's_sign": {"agree": 2, "disagree": 0}, "on_each_pair's_order": {"agree": 1, "disagree": 0}, "mean_difference": 0.115, "mean_absolute_difference_as_percent_of_the_mean_size": 35.4, "mean_absolute_difference_in_changes_between_members_as_percent_of_their_mean_size": 10.8}, "RPBE against r²SCAN+rVV10": {"on_each_member's_sign": {"agree": 2, "disagree": 0}, "on_each_pair's_order": {"agree": 1, "disagree": 0}, "mean_difference": 0.065, "mean_absolute_difference_as_percent_of_the_mean_size": 167.7, "mean_absolute_difference_in_changes_between_members_as_percent_of_their_mean_size": 167.7}}}]}